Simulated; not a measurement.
{"formula": "Cs2WS4", "space_group": "Pnma", "property": "infrared spectrum", "method": {"name": "r²SCAN+rVV10, from the harmonic vibrations at Γ and the Born charges, with the response to a field in r²SCAN", "program": "dft", "known_error": "In our tests of r²SCAN on 200 measured infrared and Raman lines of 41 crystals, half of the frequencies were within 1.6% and nine in ten within 7%, soft ones worst, but no intensity was compared with a measurement."}, "notes": ["By symmetry, the optical modes are 13Ag + 8B1g + 13B2g + 8B3g, seen in Raman spectra alone; 12B1u + 7B2u + 12B3u, seen in infrared spectra alone; and 8Au, seen in neither.", "Only a few kinds of bond are examined in naming a mode's motion, so it may also stretch others.", "The lines are at their harmonic, transverse frequencies. Stability away from Γ wasn't calculated. Intensities are areas, averaged over directions and for a mole of the formula as it's written. A relative one has the largest as 100, and is null where symmetry forbids the line. Brackets give the direction of the field that is absorbed. Only the main shares of the kinetic energy are given.", "The values leave out spin–orbit coupling.", "The remaining notes are on the crystal's structure and ground state.", "The gap in r²SCAN+rVV10 is typically 20 to 30% too narrow, by our tests."], "caution": "Some of these results are doubtful; see the notes after them.", "structure": {"cell": {"a": 10.023, "b": 7.22, "c": 12.746}, "sites": [["Cs", "4c", 0.0371, 0.25, 0.1687], ["Cs", "4c", 0.3409, 0.25, 0.8964], ["W", "4c", 0.2512, 0.25, 0.5784], ["S", "4c", 0.2085, 0.25, 0.4098], ["S", "4c", 0.4677, 0.25, 0.6066], ["S", "8d", 0.1618, 0.0034, 0.6492]], "relaxed_in": "r²SCAN+rVV10", "starting_structure": "a measured one from the Crystallography Open Database"}, "values": {"infrared_active_lines": 31, "strongest_line_cm-1": 467, "its_intensity_km_per_mol": 353, "total_intensity_km_per_mol": 1155, "highest_polar_longitudinal_frequency_cm-1": 494, "lines": [{"frequency_cm-1": 23, "symmetry": "Ag", "relative_intensity": null, "raman_active": true, "kinetic_energy": "Cs 52%, S 26%, W 21%"}, {"frequency_cm-1": 29, "symmetry": "B1g", "relative_intensity": null, "raman_active": true, "kinetic_energy": "W 38%, Cs 36%, S 26%", "motion": "shifts WS₄ groups"}, {"frequency_cm-1": 29, "symmetry": "Au", "relative_intensity": null, "raman_active": false, "kinetic_energy": "Cs 43%, W 32%, S 24%", "motion": "shifts WS₄ groups"}, {"frequency_cm-1": 32, "symmetry": "B1u (∥ c)", "relative_intensity": 0, "raman_active": false, "kinetic_energy": "Cs 54%, W 28%, S 18%"}, {"frequency_cm-1": 35, "symmetry": "B2g", "relative_intensity": null, "raman_active": true, "kinetic_energy": "Cs 58%, S 27%"}, {"frequency_cm-1": 35, "symmetry": "B3g", "relative_intensity": null, "raman_active": true, "kinetic_energy": "Cs 44%, W 33%, S 23%", "motion": "shifts WS₄ groups"}, {"frequency_cm-1": 38, "symmetry": "Ag", "relative_intensity": null, "raman_active": true, "kinetic_energy": "Cs 49%, W 31%, S 20%"}, {"frequency_cm-1": 47, "symmetry": "B3g", "relative_intensity": null, "raman_active": true, "kinetic_energy": "Cs 67%, S 32%"}, {"frequency_cm-1": 47, "symmetry": "B2g", "relative_intensity": null, "raman_active": true, "kinetic_energy": "Cs 54%, W 30%, S 16%"}, {"frequency_cm-1": 47, "symmetry": "B3u (∥ a)", "relative_intensity": 0, "raman_active": false, "kinetic_energy": "Cs 96%"}, {"frequency_cm-1": 48, "symmetry": "Au", "relative_intensity": null, "raman_active": false, "kinetic_energy": "Cs 82%, S 17%"}, {"frequency_cm-1": 48, "symmetry": "B1g", "relative_intensity": null, "raman_active": true, "kinetic_energy": "Cs 88%"}, {"frequency_cm-1": 49, "symmetry": "B2u (∥ b)", "relative_intensity": 1, "raman_active": false, "kinetic_energy": "Cs 62%, S 34%"}, {"frequency_cm-1": 50, "symmetry": "B2g", "relative_intensity": null, "raman_active": true, "kinetic_energy": "Cs 81%"}, {"frequency_cm-1": 51, "symmetry": "B1u (∥ c)", "relative_intensity": 1, "raman_active": false, "kinetic_energy": "Cs 87%"}, {"frequency_cm-1": 52, "symmetry": "B3u (∥ a)", "relative_intensity": 0, "raman_active": false, "kinetic_energy": "Cs 58%, W 22%, S 21%"}, {"frequency_cm-1": 53, "symmetry": "Ag", "relative_intensity": null, "raman_active": true, "kinetic_energy": "Cs 88%"}, {"frequency_cm-1": 55, "symmetry": "Ag", "relative_intensity": null, "raman_active": true, "kinetic_energy": "Cs 80%, S 18%"}, {"frequency_cm-1": 62, "symmetry": "B3u (∥ a)", "relative_intensity": 0, "raman_active": false, "kinetic_energy": "Cs 91%"}, {"frequency_cm-1": 64, "symmetry": "B2u (∥ b)", "relative_intensity": 5, "raman_active": false, "kinetic_energy": "Cs 57%, S 36%"}, {"frequency_cm-1": 64, "symmetry": "Ag", "relative_intensity": null, "raman_active": true, "kinetic_energy": "Cs 38%, W 37%, S 24%", "motion": "shifts WS₄ groups"}, {"frequency_cm-1": 64, "symmetry": "B1u (∥ c)", "relative_intensity": 0, "raman_active": false, "kinetic_energy": "Cs 73%"}, {"frequency_cm-1": 65, "symmetry": "B1g", "relative_intensity": null, "raman_active": true, "kinetic_energy": "S 50%, Cs 43%"}, {"frequency_cm-1": 65, "symmetry": "B3u (∥ a)", "relative_intensity": 2, "raman_active": false, "kinetic_energy": "W 39%, Cs 39%, S 22%", "motion": "shifts WS₄ groups"}, {"frequency_cm-1": 65, "symmetry": "B3g", "relative_intensity": null, "raman_active": true, "kinetic_energy": "Cs 57%, S 26%, W 17%"}, {"frequency_cm-1": 65, "symmetry": "B2g", "relative_intensity": null, "raman_active": true, "kinetic_energy": "Cs 77%"}, {"frequency_cm-1": 65, "symmetry": "Au", "relative_intensity": null, "raman_active": false, "kinetic_energy": "Cs 55%, S 27%, W 18%"}, {"frequency_cm-1": 67, "symmetry": "B2g", "relative_intensity": null, "raman_active": true, "kinetic_energy": "W 47%, Cs 28%, S 25%", "motion": "shifts WS₄ groups"}, {"frequency_cm-1": 68, "symmetry": "B1u (∥ c)", "relative_intensity": 8, "raman_active": false, "kinetic_energy": "Cs 48%, S 32%, W 20%"}, {"frequency_cm-1": 75, "symmetry": "B3g", "relative_intensity": null, "raman_active": true, "kinetic_energy": "S 60%, Cs 28%"}, {"frequency_cm-1": 77, "symmetry": "B2g", "relative_intensity": null, "raman_active": true, "kinetic_energy": "Cs 65%, S 20%, W 15%"}, {"frequency_cm-1": 78, "symmetry": "Ag", "relative_intensity": null, "raman_active": true, "kinetic_energy": "Cs 58%, W 28%"}, {"frequency_cm-1": 79, "symmetry": "B2u (∥ b)", "relative_intensity": 8, "raman_active": false, "kinetic_energy": "S 50%, Cs 32%, W 18%"}, {"frequency_cm-1": 80, "symmetry": "Au", "relative_intensity": null, "raman_active": false, "kinetic_energy": "S 81%", "motion": "turns WS₄ groups"}, {"frequency_cm-1": 82, "symmetry": "B1g", "relative_intensity": null, "raman_active": true, "kinetic_energy": "S 53%, Cs 31%, W 16%"}, {"frequency_cm-1": 84, "symmetry": "B3u (∥ a)", "relative_intensity": 8, "raman_active": false, "kinetic_energy": "S 39%, Cs 39%, W 21%"}, {"frequency_cm-1": 87, "symmetry": "B1u (∥ c)", "relative_intensity": 3, "raman_active": false, "kinetic_energy": "Cs 72%, W 20%"}, {"frequency_cm-1": 91, "symmetry": "Au", "relative_intensity": null, "raman_active": false, "kinetic_energy": "S 90%", "motion": "turns WS₄ groups"}, {"frequency_cm-1": 91, "symmetry": "B1u (∥ c)", "relative_intensity": 1, "raman_active": false, "kinetic_energy": "S 76%, Cs 19%", "motion": "turns WS₄ groups"}, {"frequency_cm-1": 92, "symmetry": "B3g", "relative_intensity": null, "raman_active": true, "kinetic_energy": "S 98%", "motion": "turns WS₄ groups"}, {"frequency_cm-1": 94, "symmetry": "B2u (∥ b)", "relative_intensity": 0, "raman_active": false, "kinetic_energy": "S 97%", "motion": "turns WS₄ groups"}, {"frequency_cm-1": 94, "symmetry": "B3u (∥ a)", "relative_intensity": 2, "raman_active": false, "kinetic_energy": "S 63%, Cs 29%", "motion": "turns WS₄ groups"}, {"frequency_cm-1": 96, "symmetry": "B1g", "relative_intensity": null, "raman_active": true, "kinetic_energy": "S 98%", "motion": "turns WS₄ groups"}, {"frequency_cm-1": 97, "symmetry": "Ag", "relative_intensity": null, "raman_active": true, "kinetic_energy": "S 66%, Cs 32%", "motion": "turns WS₄ groups"}, {"frequency_cm-1": 99, "symmetry": "B2g", "relative_intensity": null, "raman_active": true, "kinetic_energy": "S 64%, Cs 35%", "motion": "turns WS₄ groups"}, {"frequency_cm-1": 178, "symmetry": "Ag", "relative_intensity": null, "raman_active": true, "kinetic_energy": "S 82%, W 17%", "motion": "bends WS₄ groups"}, {"frequency_cm-1": 178, "symmetry": "B3u (∥ a)", "relative_intensity": 0, "raman_active": false, "kinetic_energy": "S 82%, W 18%", "motion": "bends WS₄ groups"}, {"frequency_cm-1": 178, "symmetry": "B1u (∥ c)", "relative_intensity": 1, "raman_active": false, "kinetic_energy": "S 81%, W 19%", "motion": "bends WS₄ groups"}, {"frequency_cm-1": 178, "symmetry": "B2u (∥ b)", "relative_intensity": 1, "raman_active": false, "kinetic_energy": "S 86%", "motion": "bends WS₄ groups"}, {"frequency_cm-1": 179, "symmetry": "Au", "relative_intensity": null, "raman_active": false, "kinetic_energy": "S 86%", "motion": "bends WS₄ groups"}, {"frequency_cm-1": 179, "symmetry": "B3u (∥ a)", "relative_intensity": 0, "raman_active": false, "kinetic_energy": "S 93%", "motion": "bends WS₄ groups"}, {"frequency_cm-1": 179, "symmetry": "B1g", "relative_intensity": null, "raman_active": true, "kinetic_energy": "S 82%, W 17%", "motion": "bends WS₄ groups"}, {"frequency_cm-1": 180, "symmetry": "Au", "relative_intensity": null, "raman_active": false, "kinetic_energy": "S 96%", "motion": "bends WS₄ groups"}, {"frequency_cm-1": 180, "symmetry": "B2g", "relative_intensity": null, "raman_active": true, "kinetic_energy": "S 84%, W 16%", "motion": "bends WS₄ groups"}, {"frequency_cm-1": 181, "symmetry": "B3g", "relative_intensity": null, "raman_active": true, "kinetic_energy": "S 82%, W 18%", "motion": "bends WS₄ groups"}, {"frequency_cm-1": 181, "symmetry": "B1g", "relative_intensity": null, "raman_active": true, "kinetic_energy": "S 99%", "motion": "bends WS₄ groups"}, {"frequency_cm-1": 181, "symmetry": "B2u (∥ b)", "relative_intensity": 0, "raman_active": false, "kinetic_energy": "S 95%", "motion": "bends WS₄ groups"}, {"frequency_cm-1": 181, "symmetry": "B1u (∥ c)", "relative_intensity": 0, "raman_active": false, "kinetic_energy": "S 94%", "motion": "bends WS₄ groups"}, {"frequency_cm-1": 181, "symmetry": "B3g", "relative_intensity": null, "raman_active": true, "kinetic_energy": "S 99%", "motion": "bends WS₄ groups"}, {"frequency_cm-1": 182, "symmetry": "B2g", "relative_intensity": null, "raman_active": true, "kinetic_energy": "S 93%", "motion": "bends WS₄ groups"}, {"frequency_cm-1": 182, "symmetry": "Ag", "relative_intensity": null, "raman_active": true, "kinetic_energy": "S 94%", "motion": "bends WS₄ groups"}, {"frequency_cm-1": 189, "symmetry": "B2g", "relative_intensity": null, "raman_active": true, "kinetic_energy": "S 90%", "motion": "bends WS₄ groups"}, {"frequency_cm-1": 190, "symmetry": "Ag", "relative_intensity": null, "raman_active": true, "kinetic_energy": "S 89%", "motion": "bends WS₄ groups"}, {"frequency_cm-1": 190, "symmetry": "B3u (∥ a)", "relative_intensity": 2, "raman_active": false, "kinetic_energy": "S 90%", "motion": "bends WS₄ groups"}, {"frequency_cm-1": 191, "symmetry": "B1u (∥ c)", "relative_intensity": 0, "raman_active": false, "kinetic_energy": "S 90%", "motion": "bends WS₄ groups"}, {"frequency_cm-1": 458, "symmetry": "B3u (∥ a)", "relative_intensity": 90, "raman_active": false, "kinetic_energy": "S 80%, W 20%", "motion": "stretches W–S antisymmetrically"}, {"frequency_cm-1": 463, "symmetry": "Ag", "relative_intensity": null, "raman_active": true, "kinetic_energy": "S 80%, W 20%", "motion": "stretches W–S antisymmetrically"}, {"frequency_cm-1": 465, "symmetry": "Ag", "relative_intensity": null, "raman_active": true, "kinetic_energy": "S 80%, W 20%", "motion": "stretches W–S antisymmetrically"}, {"frequency_cm-1": 466, "symmetry": "B1g", "relative_intensity": null, "raman_active": true, "kinetic_energy": "S 80%, W 20%", "motion": "stretches W–S antisymmetrically"}, {"frequency_cm-1": 467, "symmetry": "B1u (∥ c)", "relative_intensity": 18, "raman_active": false, "kinetic_energy": "S 80%, W 20%", "motion": "stretches W–S antisymmetrically"}, {"frequency_cm-1": 467, "symmetry": "B2g", "relative_intensity": null, "raman_active": true, "kinetic_energy": "S 80%, W 20%", "motion": "stretches W–S antisymmetrically"}, {"frequency_cm-1": 467, "symmetry": "B2u (∥ b)", "relative_intensity": 100, "raman_active": false, "kinetic_energy": "S 80%, W 20%", "motion": "stretches W–S antisymmetrically"}, {"frequency_cm-1": 469, "symmetry": "B3g", "relative_intensity": null, "raman_active": true, "kinetic_energy": "S 80%, W 20%", "motion": "stretches W–S antisymmetrically"}, {"frequency_cm-1": 469, "symmetry": "Au", "relative_intensity": null, "raman_active": false, "kinetic_energy": "S 80%, W 20%", "motion": "stretches W–S antisymmetrically"}, {"frequency_cm-1": 473, "symmetry": "B1u (∥ c)", "relative_intensity": 69, "raman_active": false, "kinetic_energy": "S 81%, W 19%", "motion": "stretches W–S antisymmetrically"}, {"frequency_cm-1": 476, "symmetry": "B2g", "relative_intensity": null, "raman_active": true, "kinetic_energy": "S 83%, W 17%", "motion": "stretches W–S antisymmetrically"}, {"frequency_cm-1": 489, "symmetry": "B3u (∥ a)", "relative_intensity": 0, "raman_active": false, "kinetic_energy": "S 91%", "motion": "stretches W–S"}, {"frequency_cm-1": 491, "symmetry": "B1u (∥ c)", "relative_intensity": 0, "raman_active": false, "kinetic_energy": "S 98%", "motion": "stretches W–S symmetrically"}, {"frequency_cm-1": 491, "symmetry": "Ag", "relative_intensity": null, "raman_active": true, "kinetic_energy": "S 98%", "motion": "stretches W–S symmetrically"}, {"frequency_cm-1": 492, "symmetry": "B3u (∥ a)", "relative_intensity": 3, "raman_active": false, "kinetic_energy": "S 89%", "motion": "stretches W–S"}, {"frequency_cm-1": 492, "symmetry": "B2g", "relative_intensity": null, "raman_active": true, "kinetic_energy": "S 96%", "motion": "stretches W–S"}]}, "ground_state": {"method": "r²SCAN+rVV10", "program": "dft", "energy_above_hull_meV_per_atom": 0, "magnetic_order": "none"}, "notes_on_the_results": {"notes": ["The second strongest line, at 458 cm⁻¹, is 90% as strong as the strongest, so a small error could make them change places.", "The Born charges, as means over directions and each element's atoms, are 1.36 for Cs, 2.37 for W and −1.27 for S. A line's dipole needn't follow from the mean Born charges, since their principal values run from −2.75 to −0.50 for S."]}, "run_times": {"this_property": ["r²SCAN+rVV10 finite-difference Γ-point phonons with their ground state (28 atoms, 24 k-points): 3.4 min on 16 vCPUs (AMD EPYC).", "r²SCAN DFPT permittivity and Born charges with their ground state (28 atoms, 24 k-points, further k-points of its own for the field's response): 51 s on 16 vCPUs (AMD EPYC).", "Together these used 69 vCPU-minutes."]}}